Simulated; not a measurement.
{"formula": "ZnS", "space_group": "P3m1", "property": "elastic stiffness", "method": {"name": "r²SCAN, from the stresses under strains of about 1% with the atoms relaxed, at 0 K", "program": "dft", "known_error": "In our tests of r²SCAN on semiconductors and insulators without moments, the bulk modulus was typically 6% from the measured one (167 crystals), and the shear modulus 4%, mostly too high (57)."}, "notes": ["The constants are the independent ones, in Voigt's notation, with x along a and y in the plane of a and b.", "The first three moduli are a polycrystal's, as Hill's means of Reuss's and Voigt's bounds, and they give the sound speeds and the Debye temperature. The hydrostatic bulk modulus is a single crystal's, in the limit of zero pressure. The minimum conductivity is Cahill's estimate of what vibrations alone would carry in the same solid fully disordered, at high temperature, and isn't the crystal's.", "An elastically stable crystal can still have unstable vibrations.", "The remaining notes are on the crystal's structure and ground state.", "The gap in r²SCAN is typically 20 to 30% too narrow, by our tests."], "values": {"bulk_modulus_GPa": 78.5, "shear_modulus_GPa": 35.7, "young_modulus_GPa": 92.9, "poisson_ratio": 0.3, "elastically_stable": true, "elastic_constants_GPa": {"C11": 129, "C12": 60.0, "C13": 45.1, "C33": 147, "C44": 30.7, "C14": 0.0}, "density_g_per_cm3": 4.13, "hydrostatic_bulk_modulus_GPa": 78.5, "bulk_modulus_bounds_GPa": [78.5, 78.5], "shear_modulus_bounds_GPa": [35.1, 36.3], "universal_anisotropy_index": 0.17, "bulk_over_shear_modulus": 2.2, "young_moduli_along_x_y_z_GPa": [97.2, 97.2, 125], "linear_compressibilities_along_x_y_z_per_TPa": [4.28, 4.28, 4.18], "longitudinal_sound_speed_km_per_s": 5.52, "transverse_sound_speed_km_per_s": 2.94, "mean_sound_speed_km_per_s": 3.28, "debye_temperature_K": 363, "minimum_lattice_thermal_conductivity_W_per_m_K": 0.87}, "measured": ["Measured on ZnS (zinc blende, F-43m): Debye temperature 329 K (from elastic constants).", "Measured on ZnS (phase not stated): Debye temperature 309 K (from elastic constants).", "Measured on ZnS (β (cubic), F-43m): Debye temperature 340 K (single crystal).", "Measured on ZnS (F-43m): Poisson's ratio 0.318 (isotropic average of measured elastic constants).", "Measured on ZnS (phase not stated): Poisson's ratio 0.29 (FLIR grade).", "Measured on ZnS (phase not stated): Young's modulus 75 GPa (polycrystal, CVD).", "Measured on ZnS (F-43m): Young's modulus 74 GPa (polycrystal, standard CVD).", "Measured on ZnS (phase not stated): Young's modulus 74.5 GPa.", "Measured on ZnS (F-43m): bulk modulus 77.1 GPa.", "Measured on ZnS (zincblende, F-43m): bulk modulus 77.6 GPa.", "Measured on ZnS (phase not stated): density 4.08 g/cm³ (CVD).", "Measured on ZnS (phase not stated): density 4.09 g/cm³ (Irtran 2).", "Measured on ZnS (wurtzite, P63mc): density 4 g/cm³ (specific gravity).", "Measured on ZnS (sphalerite, F-43m): longitudinal speed of sound 5.36 km/s.", "Measured on ZnS (sphalerite, F-43m): longitudinal speed of sound 5.38 km/s.", "Measured on ZnS (phase not stated): longitudinal speed of sound 5.47 km/s.", "Measured on ZnS (sphalerite, F-43m): shear modulus 32.3 GPa.", "Measured on ZnS (sphalerite, F-43m): shear modulus 31.5 GPa (298 K).", "Measured on ZnS (cubic, F-43m): shear modulus 33 GPa (293 K, polycrystal average from single-crystal data).", "Measured on ZnS (F-43m): transverse speed of sound 2.776 km/s (295 K, Voigt-Reuss-Hill average of measured elastic constants).", "Measured on ZnS (sphalerite, F-43m): transverse speed of sound 2.56 km/s (mean value for mineral).", "Measured on ZnS (sphalerite, F-43m): transverse speed of sound 2.56 km/s."], "structure": {"cell": {"a": 3.81, "c": 74.733}, "sites": [["Zn", "1a", 0, 0, 0], ["Zn", "1a", 0, 0, 0.0834], ["Zn", "1a", 0, 0, 0.1668], ["Zn", "1a", 0, 0, 0.2917], ["Zn", "1a", 0, 0, 0.4584], ["Zn", "1a", 0, 0, 0.5833], ["Zn", "1a", 0, 0, 0.7084], ["Zn", "1a", 0, 0, 0.8333], ["Zn", "1b", "1/3", "2/3", 0.0417], ["Zn", "1b", "1/3", "2/3", 0.2084], ["Zn", "1b", "1/3", "2/3", 0.3333], ["Zn", "1b", "1/3", "2/3", 0.4167], ["Zn", "1b", "1/3", "2/3", 0.5416], ["Zn", "1b", "1/3", "2/3", 0.6251], ["Zn", "1b", "1/3", "2/3", 0.7917], ["Zn", "1b", "1/3", "2/3", 0.9167], ["Zn", "1c", "2/3", "1/3", 0.1251], ["Zn", "1c", "2/3", "1/3", 0.2501], ["Zn", "1c", "2/3", "1/3", 0.375], ["Zn", "1c", "2/3", "1/3", 0.5], ["Zn", "1c", "2/3", "1/3", 0.6667], ["Zn", "1c", "2/3", "1/3", 0.7501], ["Zn", "1c", "2/3", "1/3", 0.875], ["Zn", "1c", "2/3", "1/3", 0.9584], ["S", "1a", 0, 0, 0.0312], ["S", "1a", 0, 0, 0.1146], ["S", "1a", 0, 0, 0.198], ["S", "1a", 0, 0, 0.3229], ["S", "1a", 0, 0, 0.4896], ["S", "1a", 0, 0, 0.6146], ["S", "1a", 0, 0, 0.7397], ["S", "1a", 0, 0, 0.8646], ["S", "1b", "1/3", "2/3", 0.073], ["S", "1b", "1/3", "2/3", 0.2396], ["S", "1b", "1/3", "2/3", 0.3645], ["S", "1b", "1/3", "2/3", 0.448], ["S", "1b", "1/3", "2/3", 0.5729], ["S", "1b", "1/3", "2/3", 0.6563], ["S", "1b", "1/3", "2/3", 0.8229], ["S", "1b", "1/3", "2/3", 0.948], ["S", "1c", "2/3", "1/3", 0.1564], ["S", "1c", "2/3", "1/3", 0.2813], ["S", "1c", "2/3", "1/3", 0.4063], ["S", "1c", "2/3", "1/3", 0.5312], ["S", "1c", "2/3", "1/3", 0.6979], ["S", "1c", "2/3", "1/3", 0.7813], ["S", "1c", "2/3", "1/3", 0.9062], ["S", "1c", "2/3", "1/3", 0.9896]], "relaxed_in": "r²SCAN", "starting_structure": "a calculated one from the Materials Project"}, "ground_state": {"method": "r²SCAN", "program": "dft", "energy_above_hull_meV_per_atom": 0, "magnetic_order": "none"}, "run_times": {"this_property": ["r²SCAN relaxation in a fixed cell for the elastic constants, 5 runs (48 atoms, 64 k-points): from 51 s (1 step) to 3.9 min (4 steps) on 16 vCPUs (Intel Xeon), summing to 14 min."]}}